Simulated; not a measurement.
{"formula": "Mg8PdZn2", "space_group": "C2/m", "property": "plasma frequency and Fermi velocity", "method": {"name": "r²SCAN", "program": "The DFT code and BoltzTraP2 26.3.1", "known_error": "In our tests on 28 metals, its plasma frequencies missed the measured ones by 13% in the median and were mostly too high, most of all in the magnets Fe and FeSn, at 1.7 and 2.6 times the measured."}, "notes": ["BoltzTraP2 interpolated the bands from 13394 irreducible k-points. The sums over the Fermi surface are at 300 K, without spin–orbit coupling. The plasma frequency is Drude's, unscreened. All electrons are taken to have one mean free path λ, which isn't calculated. Correlations that make electrons heavier are left out."], "structure": {"cell": {"a": 15.182, "b": 4.582, "c": 6.711, "beta": 114}, "sites": [["Mg", "4i", 0.1032, 0, 0.436], ["Mg", "4i", 0.164, 0, 0.9274], ["Mg", "4i", 0.3169, 0, 0.7462], ["Mg", "4i", 0.4784, 0, 0.2213], ["Pd", "2a", 0, 0, 0], ["Zn", "4i", 0.3173, 0, 0.3283]], "relaxed_in": "r²SCAN", "starting_structure": "a calculated one from the Alexandria database"}, "values": {"plasma_frequency_eV": 5.99, "rms_fermi_velocity_1e5_m_per_s": 9.77, "resistivity_times_mean_free_path_1e-16_ohm_m2": 14.1, "lowest_plasma_frequency_eV": 5.61, "highest_plasma_frequency_eV": 6.41, "resistivity_times_mean_free_path_along_best_axis_1e-16_ohm_m2": 12.1, "resistivity_times_mean_free_path_along_worst_axis_1e-16_ohm_m2": 16.3}, "ground_state": {"method": "r²SCAN", "program": "dft", "energy_above_hull_meV_per_atom": 31, "magnetic_order": "none"}, "notes_on_the_results": {"notes": ["The plasma frequency is 6.41 eV along b, 5.90 at 19° from [10−1] and 5.61 at 26° from [101], with a root mean square of 5.99. On their own k-mesh, these sums have 0.28 states per eV and atom at the Fermi level.", "The resistivity times λ is 12.1 × 10⁻¹⁶ Ω m² along b, 14.4 at 20° from [10−1] and 16.3 at 25° from [101], with a harmonic mean of 14.1."]}, "run_times": {"this_property": ["r²SCAN single point with band energies, 19 runs (11 atoms, 243 k-points): from 10 s (bands at 102 k-points) to 46 s (bands at 1,913 k-points) on 16 vCPUs (AMD EPYC), summing to 8.6 min.", "BoltzTraP2, band interpolation and Boltzmann transport, 4 runs (11 atoms, 7 bands): from 14 s (102 irreducible k-points) to 37 s (2,071 irreducible k-points) on 4 vCPUs (AMD EPYC), summing to 85 s.", "BoltzTraP2, band interpolation and Boltzmann transport, 2 runs (11 atoms, 7 bands): 2.3 min (6,132 irreducible k-points) and 10 min (13,394 irreducible k-points) on 32 vCPUs (AMD EPYC).", "Together these used 9.1 vCPU-hours."]}}